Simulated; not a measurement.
{"material": "amorphous Hf₅₇Nb₄₃ oxide", "family": "amorphous high-κ oxides", "design": {"base": "Hf", "second": "Nb", "second_percent": 43, "third": null, "third_percent": 0, "fourth": null, "fourth_percent": 0, "nitrogen": 0}, "nominal_atomic_percent": {"Hf": 17.73, "Nb": 13.37, "O": 68.9}, "method": "One cell of this glass, which learned potentials quenched from the melt and DFT then relaxed. One cell's values scatter about the glass's. Springs kept the hot anions from pairing. So fast a quench leaves more disorder than a real glass has, and the composition may really crystallise or unmix. VASP then calculated the cells in r²SCAN+rVV10 at one k-point, without spin. A cell counts as relaxed if no force is over 0.15 eV/Å. A learned potential proposes how the ions follow a strain or a field, and directions in which it slides are pinned. That can leave one cell's modulus a fifth too high. The moduli are Voigt's averages, an upper bound. Neighbours are counted within 1.32 times the cation's usual distance to its three nearest anions, and their means are over the cations. The mean bond length averages each kind of bond's median. The formation energy is from the elements' crystals and molecules, whose runs had their own cutoff and k-meshes, with no correction. The electrons' responses are plain r²SCAN's. The spectrum is of independent electrons on a finer mesh, with the empty bands raised by HSE06's shift. Tauc's line is fitted where α is 30,000 to 200,000 per cm, and no gap is given where it ends well below the cells' lowest transitions. The index is at 633 nm, from ε∞ in a finite field, with that spectrum's dispersion.", "check_against_measurements": {"summary": "Against measurements on dense films and bulk glasses of oxides and oxynitrides, this method's mean error, and its root-mean-square error in a change, were: density 1% low and 5% (45 cases); Young's modulus 18% low and 21% (29 cases); index 1% high and 3% (34 cases); dielectric constant κ 3% low and 37% (76 cases); Tauc gap 13% low and 23% (31 cases, and 1 with no value). Over amorphous materials of all sorts, they were 1% high and 2% for 50 bond lengths, and 1% high and 13% for 53 coordination numbers. No formation energy or thermal conductivity was compared.", "properties": {"density": {"bar": "met", "least_change_taken_as_resolved": "12%"}, "Young's modulus": {"bar": "missed, with an error in a change of 21% (23% among films), against a bar of 11% and 64% for predicting no change", "least_change_taken_as_resolved": "26%"}, "refractive index": {"bar": "missed, with an error in a change of 4.1% among films, against a bar of 3.5% and 19% for predicting no change", "least_change_taken_as_resolved": "7%"}, "dielectric constant κ": {"bar": "missed, with an error in a change of 37% (45% among films), against a bar of 15% and 90% for predicting no change", "least_change_taken_as_resolved": "57%"}, "Tauc gap": {"bar": "missed, with an error in a change of 23%, against a bar of 9% and 39% for predicting no change", "least_change_taken_as_resolved": "26%"}, "mean bond length": {"bar": "missed, with an error in a change of 2.7% among films, against a bar of 2% and 22% for predicting no change", "least_change_taken_as_resolved": "4%"}, "mean coordination number": {"bar": "missed, with an error in a change of 13% (15% among films), against a bar of 10% and 69% for predicting no change", "least_change_taken_as_resolved": "17%"}}}, "atoms_in_the_cell": {"Hf": 18, "Nb": 14, "O": 71}, "density_g_per_cm3": 7.184, "youngs_modulus_gpa": 127.181, "mean_coordination": 6.25, "mean_bond_length_angstrom": 2.064, "formation_energy_ev_per_atom": -3.309, "static_dielectric_constant": 25.117, "refractive_index": 2.169, "tauc_gap_ev": 4.209, "bulk_modulus_gpa": 105.497, "shear_modulus_gpa": 48.951, "electronic_dielectric_constant": 4.512, "hse06_gap_between_levels_at_gamma_ev": 4.148, "failures": [], "structure_from_the_learned_potential": {"cubic_cell_side_angstrom": 10.95, "positions_angstrom": {"Hf": [[4.719, 5.612, 0.639], [4.261, 7.266, 7.934], [2.044, 10.809, 9.511], [7.951, 5.388, 0.397], [3.892, 3.707, 6.553], [6.562, 7.83, 5.407], [0.486, 9.971, 1.75], [8.579, 5.07, 6.949], [10.934, 1.958, 0.347], [5.929, 10.877, 2.918], [8.302, 2.003, 2.308], [4.064, 10.734, 5.865], [5.058, 1.252, 8.678], [8.238, 8.488, 2.466], [10.247, 4.501, 3.356], [8.454, 2.821, 9.431], [6.63, 1.974, 5.279], [0.727, 5.029, 0.23]], "Nb": [[9.056, 9.648, 7.396], [10.193, 8.111, 9.936], [2.939, 2.902, 10.195], [0.608, 3.729, 8.13], [8.434, 10.683, 0.177], [2.533, 5.409, 3.516], [9.666, 1.834, 5.974], [1.331, 1.895, 4.3], [5.481, 9.248, 10.6], [1.187, 8.93, 6.839], [3.987, 8.651, 2.771], [2.448, 7.733, 0.004], [10.361, 7.446, 4.649], [6.205, 4.572, 3.465]], "O": [[6.054, 10.686, 9.653], [1.305, 1.844, 9.331], [10.625, 3.183, 4.933], [1.892, 4.471, 9.38], [10.504, 3.664, 10.079], [5.999, 0.02, 5.013], [3.417, 9.31, 10.251], [1.265, 0.423, 0.457], [7.169, 9.055, 0.56], [7.865, 10.534, 2.657], [10.225, 9.201, 5.892], [9.774, 0.532, 1.448], [9.093, 6.775, 10.319], [0.312, 0.925, 5.677], [8.64, 0.483, 6.964], [8.232, 3.301, 0.468], [0.66, 10.288, 8.104], [9.487, 5.754, 4.956], [10.244, 8.028, 8.078], [8.005, 6.667, 1.921], [2.338, 6.019, 1.199], [1.619, 3.219, 0.708], [10.223, 2.737, 2.236], [2.977, 4.954, 5.164], [4.843, 10.174, 1.397], [1.075, 0.526, 3.109], [0.6, 6.148, 3.539], [3.554, 6.607, 9.906], [3.579, 10.88, 7.874], [9.434, 1.083, 10.052], [1.502, 3.682, 3.342], [8.547, 1.467, 4.444], [3.671, 1.131, 10.246], [8.374, 8.06, 4.454], [9.952, 2.602, 7.78], [4.46, 7.672, 1.089], [4.213, 4.922, 2.731], [8.09, 3.936, 3.344], [8.203, 4.699, 8.86], [6.307, 1.965, 3.197], [4.428, 5.436, 7.299], [5.589, 8.102, 9.142], [8.868, 9.635, 9.396], [3.289, 7.281, 3.761], [10.604, 5.154, 7.486], [6.782, 2.15, 8.788], [7.993, 3.271, 6.215], [9.657, 9.113, 0.819], [3.948, 10.25, 3.764], [7.22, 0.989, 0.773], [6.197, 6.189, 4.181], [3.958, 3.007, 8.507], [4.242, 3.762, 0.164], [4.827, 8.55, 6.3], [2.994, 1.576, 5.03], [0.792, 6.823, 10.248], [2.252, 9.807, 5.68], [6.278, 5.948, 10.489], [6.005, 8.685, 3.333], [2.2, 8.825, 1.822], [7.513, 8.989, 6.879], [2.404, 8.033, 7.936], [5.418, 3.62, 5.021], [1.867, 3.328, 6.839], [0.947, 9.144, 10.578], [10.151, 5.225, 1.428], [6.312, 4.67, 1.599], [10.419, 8.617, 3.089], [7.206, 6.395, 6.611], [0.848, 7.304, 5.809], [5.084, 1.663, 6.638]]}}, "structure_relaxed_by_dft": {"cubic_cell_side_angstrom": 10.93, "positions_angstrom": {"Hf": [[4.725, 5.597, 0.659], [4.227, 7.206, 7.932], [2.023, 10.802, 9.474], [7.962, 5.355, 0.404], [3.864, 3.643, 6.508], [6.545, 7.836, 5.386], [0.483, 9.963, 1.737], [8.537, 5.082, 6.958], [10.907, 1.975, 0.359], [5.932, 10.878, 2.88], [8.308, 1.993, 2.319], [4.099, 10.637, 5.872], [5.041, 1.23, 8.668], [8.224, 8.47, 2.462], [10.209, 4.506, 3.362], [8.447, 2.804, 9.397], [6.629, 1.948, 5.298], [0.748, 5.036, 0.225]], "Nb": [[9.03, 9.655, 7.381], [10.167, 8.114, 9.904], [2.933, 2.895, 10.168], [0.599, 3.734, 8.124], [8.387, 10.663, 0.191], [2.518, 5.411, 3.495], [9.665, 1.847, 5.956], [1.333, 1.904, 4.27], [5.472, 9.178, 10.579], [1.181, 8.917, 6.817], [3.985, 8.659, 2.764], [2.443, 7.743, 10.922], [10.33, 7.45, 4.645], [6.196, 4.544, 3.459]], "O": [[6.042, 10.651, 9.664], [1.3, 1.851, 9.302], [10.63, 3.2, 4.942], [1.894, 4.479, 9.366], [10.485, 3.665, 10.055], [6.023, 10.922, 4.977], [3.402, 9.297, 10.217], [1.255, 0.436, 0.446], [7.152, 9.021, 0.577], [7.882, 10.523, 2.647], [10.201, 9.204, 5.873], [9.752, 0.539, 1.439], [9.109, 6.756, 10.32], [0.318, 0.921, 5.646], [8.606, 0.508, 6.95], [8.249, 3.252, 0.475], [0.612, 10.261, 8.089], [9.457, 5.755, 4.978], [10.183, 7.995, 8.042], [8.045, 6.635, 1.937], [2.343, 6.0, 1.211], [1.624, 3.218, 0.702], [10.236, 2.704, 2.283], [2.965, 4.927, 5.14], [4.817, 10.141, 1.387], [1.095, 0.514, 3.085], [0.585, 6.155, 3.536], [3.559, 6.582, 9.889], [3.546, 10.852, 7.873], [9.406, 1.074, 10.043], [1.498, 3.704, 3.31], [8.542, 1.466, 4.442], [3.656, 1.121, 10.236], [8.355, 8.053, 4.457], [9.926, 2.593, 7.774], [4.446, 7.666, 1.074], [4.228, 4.915, 2.732], [8.1, 3.927, 3.34], [8.166, 4.699, 8.879], [6.315, 1.973, 3.212], [4.388, 5.391, 7.265], [5.576, 8.092, 9.084], [8.832, 9.619, 9.378], [3.285, 7.284, 3.756], [10.565, 5.156, 7.492], [6.77, 2.13, 8.748], [7.979, 3.281, 6.21], [9.631, 9.099, 0.814], [3.954, 10.258, 3.754], [7.153, 0.968, 0.807], [6.217, 6.165, 4.176], [3.944, 2.977, 8.469], [4.26, 3.76, 0.118], [4.797, 8.571, 6.288], [2.992, 1.65, 5.01], [0.805, 6.825, 10.223], [2.254, 9.799, 5.659], [6.294, 6.014, 10.522], [6.007, 8.667, 3.31], [2.188, 8.8, 1.795], [7.488, 8.992, 6.851], [2.389, 8.026, 7.941], [5.412, 3.591, 5.025], [1.846, 3.311, 6.831], [0.934, 9.143, 10.544], [10.145, 5.17, 1.422], [6.323, 4.631, 1.587], [10.403, 8.611, 3.082], [7.159, 6.411, 6.619], [0.842, 7.29, 5.815], [5.075, 1.594, 6.622]]}}, "run_times": ["melt and quench on the learned potential PET-MAD-S 1.6 (with VASP's single points, to correct its pressure), 6 runs (96 to 103 atoms): 6,613 to 10,431 s each on 4 vCPUs (AMD EPYC).", "r²SCAN+rVV10 relaxation in VASP, 6 runs (96 to 103 atoms): 309 to 1,253 s each on 16 vCPUs (AMD EPYC, Intel Xeon).", "r²SCAN response to a field in VASP, 4 runs (96 to 103 atoms): 1,561 to 3,845 s each on 16 vCPUs (AMD EPYC, Intel Xeon).", "r²SCAN+rVV10 force constants in VASP, 4 runs (96 to 103 atoms): 641 to 1,507 s each on 16 vCPUs (AMD EPYC, Intel Xeon).", "r²SCAN+rVV10 elastic constants in VASP, 5 runs (96 to 103 atoms): 524 to 1,790 s each on 16 vCPUs (AMD EPYC).", "HSE06 levels in VASP, 4 runs (96 to 103 atoms): 246 to 483 s each on 16 vCPUs (AMD EPYC, Intel Xeon).", "r²SCAN optical spectrum in VASP, 4 runs (96 to 103 atoms): 748 to 1,120 s each on 16 vCPUs (AMD EPYC, Intel Xeon).", "r²SCAN+rVV10 elastic constants in VASP, with no result: 1,597 s on 16 vCPUs (AMD EPYC)."]}